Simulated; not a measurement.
{"formula": "Ag2ZnIn2S5", "space_group": "Cm", "property": "Seebeck coefficient against doping and temperature", "of": {"carriers": "electrons"}, "method": {"name": "Boltzmann equation at a constant relaxation time, on r²SCAN's bands with spin–orbit coupling", "program": "The DFT code and BoltzTraP2 26.3.1", "known_error": "In our tests on 18 doped crystals with gaps under 1 eV in r²SCAN, it missed 76 measured coefficients by 24 μV/K in the median, and nine in ten by under 100. Our checks add no k-points between the lines that a note describes, so a value can occasionally be off by several times what they show, above all where many bands cross near an edge, as in a supercell."}, "notes": ["Each mass is that of one parabolic band with as many electrons and the same conductivity or Seebeck coefficient. Those are of the electrons alone, and count the undoped crystal's own among them.", "The values without an axis are for grains of all orientations side by side. In so low a symmetry the axes are the conductivity's principal ones, which are found anew at each doping and temperature.", "While one sign of carrier conducts, the coefficient depends on how the relaxation time changes with energy, and not on its length. The second set of values has scattering in proportion to the density of states, which in doped crystals missed measurements by more, nearly always falling short, and sometimes had the wrong sign.", "The highest power factor is sought among the dopings of 10¹⁷ to 10²¹ per cm³ that give the coefficient the carriers' own sign, and leave the Fermi level within 0.5 eV of the gap.", "Doping only moves the Fermi level in the static crystal's bands, which is crude at 10²¹ per cm³. Phonon drag and polarons are left out, and whether the crystal can be so doped or so heated isn't calculated.", "The remaining notes are on the crystal's structure and ground state.", "r²SCAN puts Cu's and Ag's filled d levels too high, so such a compound's gap is typically 0.6 to 1.1 eV too narrow, and can close."], "caution": "Some of these results are doubtful; see the notes after them.", "structure": {"cell": {"a": 20.972, "b": 3.984, "c": 5.849, "beta": 106.12}, "sites": [["Ag", "2a", 0, 0, 0], ["Ag", "2a", 0.2118, 0, 0.206], ["Zn", "2a", 0.4117, 0, 0.4127], ["In", "2a", 0.6032, 0, 0.6118], ["In", "2a", 0.8092, 0, 0.8003], ["S", "2a", 0.1066, 0, 0.8678], ["S", "2a", 0.3167, 0, 0.067], ["S", "2a", 0.5033, 0, 0.2746], ["S", "2a", 0.7061, 0, 0.4747], ["S", "2a", 0.903, 0, 0.6209]], "relaxed_in": "r²SCAN", "starting_structure": "a calculated one, made by putting other elements into a structure from the Materials Project or the Crystallography Open Database and relaxing it with the learned potential PET-OMat"}, "values": {"net_doping_per_cm3": [1e+18, 1e+19, 1e+20, 1e+21], "seebeck_coefficient_microvolt_per_K": {"300 K": [-252, -95, -27, null], "600 K": [-344, -165, -55, null], "900 K": [-296, -215, -81, null]}, "seebeck_coefficient_with_scattering_by_density_of_states_microvolt_per_K": {"300 K": [-202, -55, -5, null], "600 K": [-286, -109, -13, null], "900 K": [-296, -152, -24, null]}, "seebeck_coefficient_by_axis_microvolt_per_K": {"best conducting": {"300 K": [-251, -94, -28, null], "600 K": [-341, -165, -56, null], "900 K": [-213, -213, -84, null]}, "second": {"300 K": [-252, -95, -27, null], "600 K": [-345, -165, -54, null], "900 K": [-354, -216, -80, null]}, "third": {"300 K": [-253, -95, -27, null], "600 K": [-345, -166, -54, null], "900 K": [-345, -216, -79, null]}}, "conductivity_over_relaxation_time_1e18_per_ohm_m_s": {"300 K": [0.17, 1.6, 11, null], "600 K": [0.16, 1.5, 10, null], "900 K": [0.24, 1.3, 9.9, null]}, "conductivity_over_relaxation_time_by_axis_1e18_per_ohm_m_s": {"best conducting": {"300 K": [0.19, 1.7, 11, null], "600 K": [0.17, 1.6, 11, null], "900 K": [0.28, 1.4, 11, null]}, "second": {"300 K": [0.17, 1.6, 11, null], "600 K": [0.16, 1.5, 10, null], "900 K": [0.23, 1.3, 9.9, null]}, "third": {"300 K": [0.16, 1.4, 9.7, null], "600 K": [0.14, 1.3, 9.5, null], "900 K": [0.21, 1.2, 9.1, null]}}, "undoped_seebeck_coefficient_microvolt_per_K": {"300 K": -650, "600 K": -338, "900 K": -241}, "undoped_seebeck_coefficient_with_scattering_by_density_of_states_microvolt_per_K": {"300 K": -986, "600 K": -493, "900 K": -331}, "undoped_seebeck_coefficient_by_axis_microvolt_per_K": {"best conducting": {"300 K": -285, "600 K": -126, "900 K": -81}, "second": {"300 K": -902, "600 K": -485, "900 K": -355}, "third": {"300 K": -980, "600 K": -524, "900 K": -377}}, "undoped_conductivity_over_relaxation_time_1e18_per_ohm_m_s": {"300 K": 1.8e-05, "600 K": 0.015, "900 K": 0.16}, "undoped_conductivity_over_relaxation_time_by_axis_1e18_per_ohm_m_s": {"best conducting": {"300 K": 2.4e-05, "600 K": 0.019, "900 K": 0.22}, "second": {"300 K": 1.6e-05, "600 K": 0.013, "900 K": 0.14}, "third": {"300 K": 1.5e-05, "600 K": 0.012, "900 K": 0.13}}, "undoped_carriers_of_each_sign_per_cm3": {"300 K": 86000000000000.0, "600 K": 7.8e+16, "900 K": 9.9e+17}, "fermi_level_above_the_conduction_band_bottom_eV": {"300 K": [0.0, 0.1, 0.39, null], "600 K": [-0.07, 0.07, 0.38, null], "900 K": [-0.13, 0.03, 0.36, null]}, "conductivity_mass_in_electron_masses": {"300 K": [0.16, 0.18, 0.27, null], "600 K": [0.18, 0.19, 0.27, null], "900 K": [0.2, 0.21, 0.28, null]}, "seebeck_mass_in_electron_masses": {"300 K": [0.15, 0.16, 0.2, null], "600 K": [0.16, 0.16, 0.2, null], "900 K": [0.17, 0.17, 0.2, null]}, "highest_power_factor_over_relaxation_time_1e10_W_per_m_K2_s": {"300 K": 1.5, "600 K": 4.1, "900 K": 7.3}, "doping_at_that_power_factor_per_cm3": {"300 K": 5e+18, "600 K": 2e+19, "900 K": 3e+19}, "seebeck_coefficient_at_that_power_factor_microvolt_per_K": {"300 K": -132, "600 K": -135, "900 K": -134}, "gap_of_these_bands_eV": 0.6}, "ground_state": {"method": "r²SCAN", "program": "dft", "energy_above_hull_meV_per_atom": 21, "magnetic_order": "none"}, "notes_on_the_results": {"notes": ["The undoped crystal's own electrons and holes change the coefficient by 10 μV/K or more up to 10¹⁸ per cm³ at 900 K, and the second set's often at heavier doping and lower temperature too. Those values hang on the gap, and on giving electrons and holes the same relaxation time. r²SCAN usually makes a gap too narrow. HSE06 gives these bands a gap of 1.25 eV.", "The bands have a gap of 0.60 eV, against a gap of 0.61 eV without spin–orbit coupling.", "Within 0.3 eV of their bottom, the conduction bands have minima at Γ (one valley).", "The sums count the calculated bands' states within 1.2 eV of the band edges, with BoltzTraP2's limit on the Fermi function's argument (fd._FD_XMAX) set to 60. For the second set, our script finds the mean squared velocity at each energy in bins of 0.005 meV, on up to eight randomly shifted k-meshes.", "BoltzTraP2 interpolated the bands from 871 k-points that symmetry leaves distinct, and misses further points near the edges by about 1 meV. The crystal's lattice planes lie up to 10.1 Å apart, so each k-point near a band edge was put on a line of 16 across the zone, at right angles to those planes. As a check, the sums were repeated with lines of half as many, and with a Fourier series that is smoother from one line to the next, each time with other random shifts. That changes the given tables of Seebeck coefficients and conductivities by 1% or less, with a coefficient's size taken as at least 86 μV/K and at most 500.", "The undoped values hang on the gap, and the coefficient above all on the assumption that electrons and holes have the same relaxation time. At 300 and 600 K they hold only for a perfect crystal, since a real one's defects can outnumber so few carriers.", "A null Seebeck coefficient at one doping is where the Fermi level would lie over 0.5 eV beyond the gap, which wasn't calculated."]}, "run_times": {"this_property": ["r²SCAN+SOC single point with band energies, 7 runs (10 atoms, 80 k-points): from 21 s (bands at 14 k-points) to 2.8 min (bands at 199 k-points) on 16 vCPUs, summing to 9.9 min.", "BoltzTraP2, band interpolation and Boltzmann transport, 3 runs (10 atoms, 10 bands): from 34 s to 53 s (both of those: 871 irreducible k-points) on 4 vCPUs (AMD EPYC), summing to 2.2 min.", "BoltzTraP2, band interpolation and search for valleys (10 atoms, 10 bands, 281 irreducible k-points): 7 s on 4 vCPUs (AMD EPYC).", "Together these used 2.8 vCPU-hours."]}}